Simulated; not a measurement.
{"material": "amorphous SiO₂/largely crystalline HfO₂ with an oxide layer of 50% La and 50% Pr", "family": "dipole layers between amorphous silica and largely crystalline hafnia", "design": {"dopant": "Pr", "codopant": "La", "share": 50}, "added_cations_1e14_per_cm2": {"La": 3.63, "Pr": 3.63}, "method": "Learned potentials made this structure. NEP89 quenched the two films, and PET-MAD relaxed them, and then, with every mass set to 25 u, melted the middle of the stack at 5000 K, held it at 3200 K for 4.5 ps, cooled it to 1400 K in 9 ps and then to 100 K, and relaxed it. r²SCAN in our DFT code at 500 eV (PAW, Γ point, dipole correction) then relaxed it for up to 12 steps, towards 0.12 eV/Å. Atoms tagged 0 stayed where the potentials put them, and those tagged 2 moved as one body. The undoped stacks' and crystalline oxides' values were calculated beforehand in our DFT code, with the same PAW files. A threshold shift is the vacuum step of a blank, which is the same stack with a layer of HfO₂, less this stack's. The learned potential is poor for open 4f shells, so it melted La in place of Pr, and only the DFT relaxation tells the two apart. There Pr is trivalent, with its 4f electrons held in the core, so their levels are left out of the gap.", "check_against_measurements": "This method missed its check: for six elements, differences between mean shifts were 0.32 V off, where 0.25 was allowed and predicting no change gives 0.44. That supports a large change's direction, and not its size. The other quantities are unchecked. No measured shift was compared for Pr.", "limits": "There is no silicon channel, gate metal or fixed charge, and the layer was put at the interface by hand. The potentials have no explicit long-range electrostatics. PET-MAD's energies favour large dipoles more than r²SCAN's do, so it probably exaggerates differences between layers. The slab's free faces can set its gap. The melt's height is fixed by an assumed volume for each oxide, which the added thickness mostly repeats.", "note": "This is one small glass. Its step scatters from glass to glass by 0.6 to 1.2 V, depending on the layer, so only the mean of many is a prediction. A state's shares are as our DFT code divides it among the atoms, and another division would give other shares.", "caution": "Some of these results are doubtful; see the notes after them.", "zero_of_the_shifts": "The blank only adds HfO₂ to HfO₂, which should shift nothing, yet its vacuum step lies 0.26 ± 0.05 V from that of the stack with no layer, for an unknown cause. So the zero of these shifts is unsure by about that much, and those from the blank were mostly more negative than the measured ones.", "threshold_shift_of_all_cells_V": {"mean": -0.665, "standard_error": 0.074, "cells": 126, "mean_from_the_stack_with_no_layer": -0.4}, "r2SCAN": {"vacuum_step_hafnia_less_silica_eV": -1.195, "slab_gap_eV": 4.166, "highest_filled_state_shares": {"O": 0.95, "Si": 0.0, "Hf": 0.03, "Pr": 0.0, "La": 0.02}, "lowest_empty_state_shares": {"O": 0.5, "Si": 0.01, "Hf": 0.23, "Pr": 0.13, "La": 0.12}, "threshold_shift_V": 0.311, "largest_force_left_eV_per_angstrom": 0.375, "dopants": {"La": {"effective_coordination_number": 5.42, "oxygen_bond_angstrom": 2.424, "share_of_its_oxygens_on_Si": 0.32, "share_of_its_oxygens_on_Hf": 0.74}, "Pr": {"effective_coordination_number": 4.9, "oxygen_bond_angstrom": 2.4, "share_of_its_oxygens_on_Si": 0.33, "share_of_its_oxygens_on_Hf": 0.76}}, "Si_O_Si_bridges": 43, "oxygens_on_one_Si": 10, "O_O_bonds": 0}, "structure_from_the_learned_potentials": {"cell_angstrom": [10.5, 10.5, 29.0], "elements": "O Si O O O O Si O O O Si O O Si O O Si Si Si O O Si O O O Si Si O Si O O O Si O O Si Si O O Si O Si O Si O O O O Si Si O O Si O O Si O O Si O O O O O O O Si O O O Si O O O Hf O O O O O Hf O O Hf O O Hf O O O Hf O O O Hf O O O Hf O Hf O O O O O O O O O O O Hf O O Hf Hf Hf O O Hf O O Hf Hf Hf Hf Hf Hf Hf O O O Hf Hf Hf O O O O O O Hf O O O Pr O O La Pr O O O O O Pr O Pr La O La O La", "tags": "01001000101100110111010010110011010010011000100000010010000101110110111111221222111211221221211221211122211212222211212222212122211111112111121211111111111111111111", "positions_angstrom": [[7.891, 5.193, 6.174], [9.42, 1.872, 10.261], [6.822, 0.282, 7.904], [1.609, 0.13, 7.854], [1.855, 1.573, 10.101], [0.536, 1.276, 5.733], [8.693, 3.921, 6.838], [8.406, 7.182, 7.875], [3.125, 9.459, 11.57], [0.491, 7.145, 7.768], [9.125, 4.652, 9.918], [7.856, 1.871, 9.738], [2.058, 3.404, 5.224], [9.74, 7.282, 8.814], [9.908, 3.422, 10.592], [7.021, 8.907, 9.798], [4.563, 2.6, 8.113], [2.355, 8.013, 11.388], [3.412, 3.313, 15.72], [6.958, 5.135, 13.289], [5.439, 8.671, 7.607], [9.713, 8.066, 11.519], [3.94, 5.146, 5.085], [1.858, 6.798, 5.494], [2.561, 7.59, 9.8], [4.308, 0.776, 5.784], [7.666, 5.947, 12.124], [0.755, 8.321, 11.889], [6.03, 9.64, 8.758], [7.02, 7.79, 5.701], [5.833, 9.635, 12.054], [4.289, 1.246, 11.956], [7.302, 1.797, 8.17], [9.658, 8.436, 9.918], [4.41, 7.724, 5.339], [0.564, 7.515, 6.171], [6.966, 8.712, 11.399], [9.622, 7.086, 5.543], [4.414, 2.258, 5.035], [3.33, 4.253, 10.247], [8.47, 9.067, 12.056], [1.221, 1.483, 8.656], [6.127, 2.892, 8.21], [3.434, 6.524, 5.821], [4.122, 2.671, 17.04], [3.928, 3.719, 7.158], [5.436, 10.142, 5.426], [4.317, 1.161, 7.376], [8.194, 6.815, 6.295], [3.628, 3.622, 5.569], [8.135, 2.38, 6.886], [4.734, 3.462, 14.681], [0.884, 2.815, 6.153], [3.536, 6.479, 7.431], [10.108, 1.358, 8.894], [1.424, 10.497, 6.232], [8.848, 4.271, 8.399], [2.868, 0.084, 5.496], [5.616, 8.594, 5.99], [9.74, 1.141, 11.631], [0.703, 9.109, 5.914], [6.686, 7.171, 11.708], [2.783, 6.88, 12.396], [4.874, 10.275, 9.721], [10.112, 3.799, 6.065], [4.031, 2.913, 9.6], [3.129, 6.266, 9.006], [1.507, 2.741, 7.669], [7.786, 4.915, 10.83], [9.185, 6.662, 12.239], [4.512, 10.303, 11.321], [2.137, 4.965, 9.353], [1.888, 3.144, 19.294], [1.443, 6.966, 18.279], [10.218, 0.606, 22.435], [8.47, 9.99, 22.148], [1.28, 9.516, 19.138], [6.718, 9.668, 23.96], [8.469, 7.266, 21.956], [8.466, 2.017, 21.949], [1.145, 0.796, 15.632], [9.934, 10.007, 16.155], [9.966, 2.081, 15.183], [4.967, 8.52, 23.538], [10.224, 6.2, 20.314], [6.775, 1.951, 13.641], [1.467, 8.522, 23.541], [1.466, 4.744, 22.151], [3.398, 0.814, 20.089], [4.967, 9.991, 22.146], [8.467, 3.268, 23.535], [2.83, 4.823, 15.874], [8.468, 4.741, 22.149], [6.532, 8.357, 19.454], [8.427, 7.141, 19.77], [3.218, 1.975, 23.905], [3.222, 7.226, 23.913], [7.59, 0.706, 15.784], [6.717, 5.855, 22.44], [3.262, 5.949, 20.24], [0.5, 8.589, 17.208], [2.183, 9.701, 16.462], [4.965, 4.743, 22.15], [6.714, 7.227, 23.908], [6.716, 1.976, 23.903], [3.525, 7.549, 15.106], [9.078, 3.193, 18.566], [4.964, 7.268, 21.953], [9.32, 8.36, 18.459], [4.965, 2.017, 21.949], [10.214, 1.974, 23.908], [1.467, 9.992, 22.148], [3.217, 0.606, 22.434], [1.464, 7.27, 21.959], [5.342, 5.111, 18.168], [7.213, 4.354, 18.321], [8.469, 8.52, 23.539], [8.958, 1.861, 16.871], [3.216, 9.668, 23.961], [1.464, 2.019, 21.951], [4.966, 3.268, 23.535], [10.219, 9.666, 23.964], [10.215, 7.224, 23.917], [1.914, 7.813, 19.968], [10.217, 5.858, 22.443], [1.353, 1.139, 19.394], [1.466, 3.27, 23.537], [6.719, 0.604, 22.433], [3.216, 5.858, 22.442], [8.233, 1.771, 19.886], [8.281, 0.625, 18.3], [10.137, 0.999, 20.348], [6.653, 0.546, 20.382], [5.911, 1.817, 15.445], [5.004, 6.828, 19.44], [5.08, 10.011, 19.671], [6.716, 4.416, 23.963], [6.779, 5.897, 20.244], [6.642, 3.073, 19.691], [6.078, 8.202, 15.698], [0.27, 7.226, 15.833], [10.216, 4.415, 23.965], [4.242, 9.139, 16.196], [3.215, 4.416, 23.965], [9.961, 6.015, 9.812], [3.186, 3.878, 11.802], [1.742, 6.415, 14.371], [2.342, 2.328, 14.985], [4.713, 0.299, 15.19], [8.915, 0.536, 13.705], [4.163, 3.241, 19.551], [5.241, 10.218, 17.765], [0.845, 0.249, 13.771], [4.352, 5.548, 9.893], [3.761, 8.514, 19.988], [0.559, 1.5, 17.579], [1.94, 1.682, 12.294], [8.533, 5.84, 18.21], [0.47, 4.867, 18.534], [7.547, 9.222, 17.117], [4.487, 7.508, 17.644], [5.13, 6.09, 15.785], [7.219, 3.152, 16.678], [5.618, 3.315, 12.33]]}, "structure_after_r2SCAN": {"cell_angstrom": [10.5, 10.5, 29.0], "elements": "O Si O O O O Si O O O Si O O Si O O Si Si Si O O Si O O O Si Si O Si O O O Si O O Si Si O O Si O Si O Si O O O O Si Si O O Si O O Si O O Si O O O O O O O Si O O O Si O O O Hf O O O O O Hf O O Hf O O Hf O O O Hf O O O Hf O O O Hf O Hf O O O O O O O O O O O Hf O O Hf Hf Hf O O Hf O O Hf Hf Hf Hf Hf Hf Hf O O O Hf Hf Hf O O O O O O Hf O O O Pr O O La Pr O O O O O Pr O Pr La O La O La", "tags": "01001000101100110111010010110011010010011000100000010010000101110110111111221222111211221221211221211122211212222211212222212122211111112111121211111111111111111111", "positions_angstrom": [[7.891, 5.193, 6.174], [9.457, 1.875, 10.238], [6.822, 0.282, 7.904], [1.609, 0.13, 7.854], [1.888, 1.588, 10.073], [0.536, 1.276, 5.733], [8.693, 3.921, 6.838], [8.406, 7.182, 7.875], [3.18, 9.535, 11.533], [0.491, 7.145, 7.768], [9.153, 4.651, 9.911], [7.872, 1.877, 9.749], [2.058, 3.404, 5.224], [9.74, 7.282, 8.814], [9.942, 3.422, 10.571], [7.001, 8.86, 9.787], [4.563, 2.6, 8.113], [2.387, 8.107, 11.337], [3.996, 2.996, 15.741], [7.233, 5.142, 13.381], [5.439, 8.671, 7.607], [9.774, 8.086, 11.452], [3.94, 5.146, 5.085], [1.858, 6.798, 5.494], [2.618, 7.668, 9.751], [4.308, 0.776, 5.784], [7.805, 5.97, 12.149], [0.797, 8.437, 11.756], [6.03, 9.64, 8.758], [7.02, 7.79, 5.701], [5.864, 9.589, 12.044], [4.456, 1.273, 11.947], [7.302, 1.797, 8.17], [9.649, 8.466, 9.864], [4.41, 7.724, 5.339], [0.564, 7.515, 6.171], [7.007, 8.686, 11.394], [9.622, 7.086, 5.543], [4.414, 2.258, 5.035], [3.475, 4.335, 10.296], [8.521, 9.071, 11.996], [1.221, 1.483, 8.656], [6.127, 2.892, 8.21], [3.434, 6.524, 5.821], [4.912, 2.282, 16.899], [3.928, 3.719, 7.158], [5.436, 10.142, 5.426], [4.317, 1.161, 7.376], [8.194, 6.815, 6.295], [3.628, 3.622, 5.569], [8.135, 2.38, 6.886], [5.234, 3.418, 14.686], [0.884, 2.815, 6.153], [3.536, 6.479, 7.431], [10.106, 1.369, 8.855], [1.424, 10.497, 6.232], [8.848, 4.271, 8.399], [2.868, 0.084, 5.496], [5.616, 8.594, 5.99], [9.853, 1.128, 11.575], [0.703, 9.109, 5.914], [6.767, 7.144, 11.75], [2.837, 6.958, 12.308], [4.914, 10.327, 9.712], [10.112, 3.799, 6.065], [4.073, 2.963, 9.614], [3.175, 6.312, 9.02], [1.507, 2.741, 7.669], [7.845, 4.9, 10.877], [9.292, 6.698, 12.206], [4.59, 10.31, 11.314], [2.216, 5.012, 9.457], [2.811, 2.836, 19.038], [2.401, 6.696, 18.019], [11.179, 0.304, 22.208], [9.432, 9.688, 21.921], [2.233, 9.219, 18.877], [7.68, 9.366, 23.732], [9.43, 6.964, 21.728], [9.427, 1.715, 21.721], [1.838, 0.429, 15.42], [10.7, 9.647, 15.932], [10.666, 1.889, 14.984], [5.928, 8.218, 23.31], [11.214, 5.922, 20.054], [7.235, 1.856, 13.56], [2.428, 8.22, 23.313], [2.428, 4.442, 21.923], [4.338, 0.533, 19.878], [5.928, 9.689, 21.918], [9.428, 2.966, 23.307], [3.131, 4.294, 16.19], [9.429, 4.439, 21.921], [7.453, 8.076, 19.263], [9.427, 6.838, 19.54], [4.18, 1.673, 23.677], [4.183, 6.924, 23.686], [8.26, 0.554, 15.681], [7.679, 5.553, 22.212], [4.216, 5.603, 20.034], [1.364, 8.25, 16.977], [2.978, 9.347, 16.127], [5.926, 4.441, 21.922], [7.675, 6.925, 23.68], [7.678, 1.674, 23.675], [4.467, 7.061, 14.976], [9.97, 2.981, 18.381], [5.925, 6.966, 21.726], [10.248, 8.119, 18.284], [5.926, 1.715, 21.721], [11.175, 1.672, 23.68], [2.428, 9.69, 21.92], [4.178, 0.304, 22.206], [2.425, 6.968, 21.731], [6.199, 4.77, 18.054], [8.112, 4.134, 18.255], [9.43, 8.218, 23.312], [9.684, 1.746, 16.669], [4.177, 9.366, 23.733], [2.425, 1.717, 21.723], [5.927, 2.966, 23.307], [11.18, 9.364, 23.736], [11.176, 6.922, 23.689], [2.812, 7.506, 19.727], [11.178, 5.556, 22.215], [2.278, 0.843, 19.116], [2.427, 2.968, 23.309], [7.68, 0.302, 22.205], [4.177, 5.556, 22.214], [9.176, 1.489, 19.682], [9.201, 0.405, 18.066], [11.093, 0.701, 20.114], [7.61, 0.235, 20.156], [6.526, 1.579, 15.42], [5.94, 6.539, 19.255], [5.999, 9.707, 19.471], [7.678, 4.114, 23.735], [7.751, 5.587, 20.02], [7.574, 2.773, 19.567], [6.968, 8.019, 15.432], [1.105, 6.824, 15.669], [11.178, 4.113, 23.737], [5.112, 8.802, 15.971], [4.176, 4.114, 23.737], [9.973, 6.022, 9.81], [3.381, 3.972, 11.872], [2.631, 5.968, 14.318], [3.052, 1.99, 14.867], [5.449, 0.021, 15.008], [9.449, 0.296, 13.636], [5.086, 3.002, 19.492], [6.084, 9.917, 17.551], [1.352, 0.095, 13.544], [4.448, 5.63, 9.864], [4.673, 8.202, 19.78], [1.398, 1.22, 17.329], [2.167, 1.773, 12.239], [9.411, 5.619, 17.94], [1.535, 4.528, 18.1], [8.41, 8.98, 16.986], [5.496, 7.226, 17.451], [6.22, 5.79, 15.63], [7.988, 3.019, 16.532], [5.969, 3.15, 12.337]]}, "notes_on_the_results": {"known_limit": "Where our DFT code holds a lanthanide's 4f shell in the core, it uses pslibrary's PAW files with an added f projector. That projector was set by agreement with VASP, so a repeat in VASP isn't wholly independent. "}, "run_times": ["melt and quench of 2 cells with the learned potential PET-MAD, 64 runs (164 atoms): 2,612 to 6,873 s each on 4 vCPUs (AMD EPYC, Intel Xeon).", "r²SCAN relaxation in our DFT code, 126 runs (164 atoms): 172 to 1,145 s each on 16 vCPUs (AMD EPYC, Intel Xeon).", "HSE06 single point in our DFT code, 4 runs (164 atoms): 485 to 807 s each on 16 vCPUs (AMD EPYC, Intel Xeon)."]}